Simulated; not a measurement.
{"formula": "BiAsS3", "space_group": "Pnma", "property": "infrared spectrum", "method": {"name": "r²SCAN+rVV10, from the harmonic vibrations at Γ and the Born charges, with the response to a field in r²SCAN", "program": "dft", "known_error": "In our tests of r²SCAN on 200 measured infrared and Raman lines of 41 crystals, half of the frequencies were within 1.6% and nine in ten within 7%, soft ones worst, but no intensity was compared with a measurement."}, "notes": ["By symmetry, the optical modes are 7Ag + 5B1g + 7B2g + 5B3g, seen in Raman spectra alone; 9B1u + 7B2u + 9B3u, seen in infrared spectra alone; and 8Au, seen in neither.", "Only a few kinds of bond are examined in naming a mode's motion, so it may also stretch others.", "The lines are at their harmonic, transverse frequencies, and a negative one is imaginary. Stability away from Γ wasn't calculated. Intensities are areas, averaged over directions and for a mole of the formula as it's written. A relative one has the largest as 100, and is null where symmetry forbids the line. Brackets give the direction of the field that is absorbed. Only the main shares of the kinetic energy are given.", "The remaining notes are on the crystal's structure and ground state.", "The ground state's two gaps alone don't show whether spin–orbit coupling has inverted the bands.", "Without spin–orbit coupling, the gap in r²SCAN+rVV10 of a compound of Pb, Bi or Po can be far wider than the real one, as it is in PbTe and Bi₂Te₃.", "With spin–orbit coupling a gap in r²SCAN+rVV10 is usually too narrow, unless the bands are inverted, so it needn't be nearer the real one than the gap without."], "caution": "Some of these results are doubtful; see the notes after them.", "values": {"infrared_active_lines": 25, "strongest_line_cm-1": null, "as_calculated_for_the_unstable_structure": {"strongest_line_cm-1": 298, "its_intensity_km_per_mol": 538, "total_intensity_km_per_mol": 3389, "highest_polar_longitudinal_frequency_cm-1": 371, "lines": [{"frequency_cm-1": -41, "symmetry": "Au", "relative_intensity": null, "raman_active": false, "kinetic_energy": "S 94%", "motion": "turns AsS₃ groups"}, {"frequency_cm-1": 13, "symmetry": "B2u (∥ b)", "relative_intensity": 0, "raman_active": false, "kinetic_energy": "Bi 59%, S 36%"}, {"frequency_cm-1": 19, "symmetry": "B1u (∥ c)", "relative_intensity": 14, "raman_active": false, "kinetic_energy": "As 48%, S 41%", "motion": "shifts AsS₃ groups"}, {"frequency_cm-1": 29, "symmetry": "B2u (∥ b)", "relative_intensity": 0, "raman_active": false, "kinetic_energy": "S 55%, Bi 45%"}, {"frequency_cm-1": 32, "symmetry": "Au", "relative_intensity": null, "raman_active": false, "kinetic_energy": "Bi 89%"}, {"frequency_cm-1": 39, "symmetry": "Au", "relative_intensity": null, "raman_active": false, "kinetic_energy": "Bi 89%"}, {"frequency_cm-1": 40, "symmetry": "B3u (∥ a)", "relative_intensity": 46, "raman_active": false, "kinetic_energy": "Bi 62%, As 25%"}, {"frequency_cm-1": 48, "symmetry": "B2u (∥ b)", "relative_intensity": 13, "raman_active": false, "kinetic_energy": "Bi 70%, S 15%"}, {"frequency_cm-1": 52, "symmetry": "B3u (∥ a)", "relative_intensity": 22, "raman_active": false, "kinetic_energy": "Bi 42%, S 29%, As 29%"}, {"frequency_cm-1": 60, "symmetry": "B1u (∥ c)", "relative_intensity": 11, "raman_active": false, "kinetic_energy": "Bi 85%"}, {"frequency_cm-1": 67, "symmetry": "Au", "relative_intensity": null, "raman_active": false, "kinetic_energy": "Bi 41%, As 39%, S 20%"}, {"frequency_cm-1": 77, "symmetry": "B3g", "relative_intensity": null, "raman_active": true, "kinetic_energy": "S 60%, As 40%", "motion": "shifts AsS₃ groups"}, {"frequency_cm-1": 79, "symmetry": "B1g", "relative_intensity": null, "raman_active": true, "kinetic_energy": "S 66%, As 34%", "motion": "shifts AsS₃ groups"}, {"frequency_cm-1": 86, "symmetry": "B3u (∥ a)", "relative_intensity": 3, "raman_active": false, "kinetic_energy": "Bi 59%, S 25%, As 16%"}, {"frequency_cm-1": 86, "symmetry": "B1u (∥ c)", "relative_intensity": 7, "raman_active": false, "kinetic_energy": "Bi 49%, S 32%, As 20%"}, {"frequency_cm-1": 95, "symmetry": "B2g", "relative_intensity": null, "raman_active": true, "kinetic_energy": "As 64%, S 36%", "motion": "shifts AsS₃ groups"}, {"frequency_cm-1": 95, "symmetry": "Au", "relative_intensity": null, "raman_active": false, "kinetic_energy": "Bi 46%, S 33%, As 21%", "motion": "stretches Bi–S"}, {"frequency_cm-1": 98, "symmetry": "Ag", "relative_intensity": null, "raman_active": true, "kinetic_energy": "As 54%, S 46%", "motion": "shifts AsS₃ groups"}, {"frequency_cm-1": 103, "symmetry": "B1u (∥ c)", "relative_intensity": 19, "raman_active": false, "kinetic_energy": "Bi 63%, S 33%"}, {"frequency_cm-1": 108, "symmetry": "B3u (∥ a)", "relative_intensity": 0, "raman_active": false, "kinetic_energy": "S 69%, Bi 30%"}, {"frequency_cm-1": 108, "symmetry": "Ag", "relative_intensity": null, "raman_active": true, "kinetic_energy": "As 58%, S 42%", "motion": "shifts AsS₃ groups"}, {"frequency_cm-1": 112, "symmetry": "B2u (∥ b)", "relative_intensity": 29, "raman_active": false, "kinetic_energy": "Bi 62%, S 21%, As 17%"}, {"frequency_cm-1": 119, "symmetry": "B2g", "relative_intensity": null, "raman_active": true, "kinetic_energy": "As 60%, S 40%", "motion": "shifts AsS₃ groups"}, {"frequency_cm-1": 124, "symmetry": "B3u (∥ a)", "relative_intensity": 6, "raman_active": false, "kinetic_energy": "S 59%, Bi 30%", "motion": "turns AsS₃ groups"}, {"frequency_cm-1": 125, "symmetry": "Au", "relative_intensity": null, "raman_active": false, "kinetic_energy": "S 72%, Bi 28%", "motion": "turns AsS₃ groups"}, {"frequency_cm-1": 126, "symmetry": "B3g", "relative_intensity": null, "raman_active": true, "kinetic_energy": "S 69%, As 31%", "motion": "turns AsS₃ groups"}, {"frequency_cm-1": 130, "symmetry": "B1g", "relative_intensity": null, "raman_active": true, "kinetic_energy": "S 63%, As 37%", "motion": "turns AsS₃ groups"}, {"frequency_cm-1": 136, "symmetry": "B2u (∥ b)", "relative_intensity": 34, "raman_active": false, "kinetic_energy": "S 85%", "motion": "turns AsS₃ groups"}, {"frequency_cm-1": 139, "symmetry": "B1u (∥ c)", "relative_intensity": 43, "raman_active": false, "kinetic_energy": "S 64%, As 21%, Bi 15%"}, {"frequency_cm-1": 153, "symmetry": "B3u (∥ a)", "relative_intensity": 0, "raman_active": false, "kinetic_energy": "S 50%, As 33%, Bi 17%", "motion": "bends AsS₃ groups"}, {"frequency_cm-1": 157, "symmetry": "Ag", "relative_intensity": null, "raman_active": true, "kinetic_energy": "S 68%, As 32%"}, {"frequency_cm-1": 157, "symmetry": "B1u (∥ c)", "relative_intensity": 18, "raman_active": false, "kinetic_energy": "S 75%, Bi 16%"}, {"frequency_cm-1": 164, "symmetry": "B2g", "relative_intensity": null, "raman_active": true, "kinetic_energy": "S 88%", "motion": "bends AsS₃ groups"}, {"frequency_cm-1": 166, "symmetry": "Ag", "relative_intensity": null, "raman_active": true, "kinetic_energy": "S 90%", "motion": "bends AsS₃ groups"}, {"frequency_cm-1": 173, "symmetry": "B2g", "relative_intensity": null, "raman_active": true, "kinetic_energy": "S 83%, As 17%"}, {"frequency_cm-1": 213, "symmetry": "Au", "relative_intensity": null, "raman_active": false, "kinetic_energy": "S 94%", "motion": "bends AsS₃ groups"}, {"frequency_cm-1": 217, "symmetry": "B2u (∥ b)", "relative_intensity": 51, "raman_active": false, "kinetic_energy": "S 92%", "motion": "bends AsS₃ groups"}, {"frequency_cm-1": 241, "symmetry": "B1u (∥ c)", "relative_intensity": 25, "raman_active": false, "kinetic_energy": "S 78%, As 17%", "motion": "bends AsS₃ groups"}, {"frequency_cm-1": 241, "symmetry": "B3u (∥ a)", "relative_intensity": 70, "raman_active": false, "kinetic_energy": "S 81%, As 15%", "motion": "bends AsS₃ groups"}, {"frequency_cm-1": 247, "symmetry": "B1g", "relative_intensity": null, "raman_active": true, "kinetic_energy": "S 100%", "motion": "turns AsS₃ groups"}, {"frequency_cm-1": 257, "symmetry": "B3g", "relative_intensity": null, "raman_active": true, "kinetic_energy": "S 96%", "motion": "turns AsS₃ groups"}, {"frequency_cm-1": 261, "symmetry": "B1g", "relative_intensity": null, "raman_active": true, "kinetic_energy": "S 97%", "motion": "bends AsS₃ groups"}, {"frequency_cm-1": 273, "symmetry": "B3g", "relative_intensity": null, "raman_active": true, "kinetic_energy": "S 100%", "motion": "bends AsS₃ groups"}, {"frequency_cm-1": 277, "symmetry": "Ag", "relative_intensity": null, "raman_active": true, "kinetic_energy": "S 97%", "motion": "bends AsS₃ groups"}, {"frequency_cm-1": 288, "symmetry": "B2g", "relative_intensity": null, "raman_active": true, "kinetic_energy": "S 97%", "motion": "bends AsS₃ groups"}, {"frequency_cm-1": 298, "symmetry": "B2u (∥ b)", "relative_intensity": 100, "raman_active": false, "kinetic_energy": "S 71%, As 29%", "motion": "stretches As–S antisymmetrically"}, {"frequency_cm-1": 301, "symmetry": "Au", "relative_intensity": null, "raman_active": false, "kinetic_energy": "S 68%, As 32%", "motion": "stretches As–S antisymmetrically"}, {"frequency_cm-1": 302, "symmetry": "B1u (∥ c)", "relative_intensity": 74, "raman_active": false, "kinetic_energy": "S 68%, As 31%", "motion": "stretches As–S antisymmetrically"}, {"frequency_cm-1": 312, "symmetry": "B3u (∥ a)", "relative_intensity": 15, "raman_active": false, "kinetic_energy": "S 70%, As 30%", "motion": "stretches As–S antisymmetrically"}, {"frequency_cm-1": 327, "symmetry": "B3g", "relative_intensity": null, "raman_active": true, "kinetic_energy": "S 75%, As 25%", "motion": "stretches As–S antisymmetrically"}, {"frequency_cm-1": 332, "symmetry": "Ag", "relative_intensity": null, "raman_active": true, "kinetic_energy": "S 76%, As 24%", "motion": "stretches As–S antisymmetrically"}, {"frequency_cm-1": 335, "symmetry": "B2g", "relative_intensity": null, "raman_active": true, "kinetic_energy": "S 76%, As 24%", "motion": "stretches As–S antisymmetrically"}, {"frequency_cm-1": 357, "symmetry": "B1g", "relative_intensity": null, "raman_active": true, "kinetic_energy": "S 74%, As 26%", "motion": "stretches As–S antisymmetrically"}, {"frequency_cm-1": 361, "symmetry": "B3u (∥ a)", "relative_intensity": 23, "raman_active": false, "kinetic_energy": "S 78%, As 21%", "motion": "stretches As–S symmetrically"}, {"frequency_cm-1": 363, "symmetry": "B2g", "relative_intensity": null, "raman_active": true, "kinetic_energy": "S 80%, As 20%", "motion": "stretches As–S symmetrically"}, {"frequency_cm-1": 365, "symmetry": "B1u (∥ c)", "relative_intensity": 4, "raman_active": false, "kinetic_energy": "S 79%, As 21%", "motion": "stretches As–S symmetrically"}, {"frequency_cm-1": 366, "symmetry": "Ag", "relative_intensity": null, "raman_active": true, "kinetic_energy": "S 81%, As 19%", "motion": "stretches As–S symmetrically"}]}}, "structure": {"cell": {"a": 7.889, "b": 9.791, "c": 6.417}, "sites": [["Bi", "4a", 0, 0, 0], ["As", "4c", 0.0192, 0.25, 0.483], ["S", "4c", 0.1103, 0.25, 0.8186], ["S", "8d", 0.1764, 0.0733, 0.3614]], "relaxed_in": "r²SCAN+rVV10", "starting_structure": "a calculated one from the Alexandria database"}, "ground_state": {"method": "r²SCAN+rVV10", "program": "dft", "energy_above_hull_meV_per_atom": 45, "magnetic_order": "none"}, "notes_on_the_results": {"notes": ["No line or strength counts as a value, since the structure is unstable.", "The Born charges, as means over directions and each element's atoms, are 5.93 for Bi, 2.16 for As and −2.70 for S. A line's dipole needn't follow from the mean Born charges, since their principal values run from 4.97 to 7.12 for Bi, from −0.35 to 3.51 for As and from −4.22 to −0.47 for S.", "An imaginary frequency means that in r²SCAN+rVV10 the crystal would distort along that vibration. Moving the atoms along the vibration at 41i cm⁻¹ would lower the space group to P2_12_12_1.", "The polar mode at 19 cm⁻¹ is so soft that a small error in the forces would move it far.", "Spin–orbit coupling more than halves the gap in r²SCAN+rVV10, so these values, which leave it out, may be far off.", "The remaining notes are on the crystal's structure and ground state.", "The crystal's relaxation began in space group Pna2_1 with 20 atoms in the primitive cell, and ended within 0.03 Å of the higher symmetry of space group Pnma."]}, "run_times": {"this_property": ["r²SCAN+rVV10 finite-difference Γ-point phonons with their ground state (20 atoms, 54 k-points): 5.3 min on 16 vCPUs (AMD EPYC).", "r²SCAN DFPT permittivity and Born charges with their ground state (20 atoms, 54 k-points, further k-points of its own for the field's response): 7 s on one H100 GPU.", "Together these used 85 vCPU-minutes and 7 s of an H100."]}}